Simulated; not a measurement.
{"formula": "Cs2Ca(CO3)2", "space_group": "R-3m", "property": "effective masses", "method": {"name": "r²SCAN without spin–orbit coupling or phonons, as the bare bands' conductivity masses, averaged over each edge's carriers at 300 K", "program": "The DFT code and BoltzTraP2 26.3.1", "known_error": "We have no test on bands as narrow as its holes', whose masses depend strongly on the functional, and whose real carriers often hop as small polarons, while in our tests the electrons' masses of 12 semiconductors were 8% off HSE06's."}, "notes": ["A carrier's mass is the harmonic mean over directions.", "The distance to the next band is the least at one k-point, among the states within 0.1 eV of the edge.", "Values are capped at 50 mₑ. A heavier mass is only rough, and the interpolation's noise can make it far too light.", "Coordinates of k are in the reciprocal axes of the conventional cell.", "The remaining notes are on the crystal's structure and ground state.", "The gap in r²SCAN is typically 20 to 30% too narrow, by our tests."], "caution": "Some of these results are doubtful; see the notes after them.", "values": {"electron_mass_mₑ": 1.1, "electron_masses_by_direction_mₑ": {"in the ab plane": 0.87, "along c": 2.5}, "electron_density_of_states_mass_mₑ": 1.8, "effective_density_of_conduction_states_at_300_K_per_cm3": 6.1e+19, "conduction_bottom_at": "near k = (0, 0, 0.9)", "distance_to_the_next_conduction_band_eV": 0.12, "hole_mass_mₑ": 3.5, "hole_masses_by_direction_mₑ": {"in the ab plane": 2.4, "along c": "over 50"}, "hole_density_of_states_mass_mₑ": 5.0, "effective_density_of_valence_states_at_300_K_per_cm3": 2.8e+20, "valence_top_at": "Γ", "distance_to_the_next_valence_band_eV": 0.17}, "structure": {"cell": {"a": 5.618, "c": 19.908}, "sites": [["Cs", "6c", 0, 0, 0.214], ["Ca", "3a", 0, 0, 0], ["C", "6c", 0, 0, 0.3987], ["O", "18h", 0.1327, 0.8673, 0.6007]], "relaxed_in": "r²SCAN", "starting_structure": "a calculated one, made by putting other elements into a structure from the Materials Project or the Crystallography Open Database and relaxing it with the learned potential PET-OMat"}, "ground_state": {"method": "r²SCAN", "program": "dft", "energy_above_hull_meV_per_atom": 0, "magnetic_order": "none"}, "notes_on_the_results": {"notes": ["The valence band comes within 0.02 eV of its top at a point near k = (0, 0, 0.9) too.", "Holes, whose edge lies at Γ: 2.37 mₑ in the ab plane and 320 along c, with a harmonic mean of 3.54. Their band comes within 0.02 eV of that edge at a point near k = (0, 0, 0.9), where the gap counts as direct. Their density-of-states mass, with all bands and valleys, is 4.99 mₑ. At the edge's own wavevector, the next band lies 0.20 eV lower. Among the states within 0.1 eV of the edge, that vertical distance falls to about 0.17 eV.", "HSE06 puts the conduction bottom at Γ, so the electrons' masses may differ from these."]}, "run_times": {"this_property": ["r²SCAN single point with band energies, 4 runs (11 atoms, 4×4×4 k-mesh): from 5 s (bands at 1 k-point) to 16 s (bands at 95 k-points) on 4 vCPUs, summing to 43 s.", "r²SCAN single point with band energies, 3 runs (11 atoms, 4×4×4 k-mesh): from 4 s (bands at 144 k-points) to 11 s (bands at 320 k-points) on 16 vCPUs (AMD EPYC), summing to 21 s.", "BoltzTraP2, band interpolation and Boltzmann transport (11 atoms, 5 bands, 315 irreducible k-points): 14 s on 4 vCPUs (Intel Xeon).", "Together these used 9.4 vCPU-minutes."]}}